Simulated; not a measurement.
{"formula": "NiPdCu2", "space_group": "Pmmn", "property": "plasma frequency and Fermi velocity", "method": {"name": "r²SCAN", "program": "The DFT code and BoltzTraP2 26.3.1", "known_error": "In our tests on 28 metals, its plasma frequencies missed the measured ones by 13% in the median and were mostly too high, most of all in the magnets Fe and FeSn, at 1.7 and 2.6 times the measured."}, "notes": ["BoltzTraP2 interpolated the bands from 5819 irreducible k-points. The sums over the Fermi surface are at 300 K, without spin–orbit coupling, averaged over magnetic domains. The plasma frequency is Drude's, unscreened. All electrons are taken to have one mean free path λ, which isn't calculated. Correlations that make electrons heavier are left out.", "These are the figures of the magnetic order that is given, and can change much with that order.", "The remaining notes are on the crystal's structure and ground state.", "r²SCAN can give a metal moments that are too large, or that the real one lacks, and can choose the wrong order."], "caution": "The crystal's structure or ground state is in some doubt; see the notes after the results.", "values": {"plasma_frequency_eV": 4.04, "rms_fermi_velocity_1e5_m_per_s": 3.76, "resistivity_times_mean_free_path_1e-16_ohm_m2": 12.8, "lowest_plasma_frequency_eV": 3.55, "highest_plasma_frequency_eV": 4.72, "resistivity_times_mean_free_path_along_best_axis_1e-16_ohm_m2": 10.3, "resistivity_times_mean_free_path_along_worst_axis_1e-16_ohm_m2": 14.9}, "structure": {"origin_choice": 2, "cell": {"a": 4.235, "b": 5.151, "c": 4.471}, "sites": [["Ni", "2a", 0.25, 0.25, 0.1746], ["Pd", "2b", 0.25, 0.75, 0.1563], ["Cu", "4e", 0.25, 0.0019, 0.6595]], "relaxed_in": "r²SCAN", "starting_structure": "a calculated one from the Open Quantum Materials Database"}, "ground_state": {"method": "r²SCAN", "program": "dft", "energy_above_hull_meV_per_atom": 93, "magnetic_order": "antiferromagnetic", "kind_of_order_is_decided_in_this_method": false}, "notes_on_the_results": {"notes": ["The plasma frequency is 4.72 eV along c, 3.75 along b and 3.55 along a, with a root mean square of 4.04. On their own k-mesh, these sums have 0.54 states per eV and atom at the Fermi level.", "The resistivity times λ is 10.3 × 10⁻¹⁶ Ω m² along c, 14.0 along b and 14.9 along a, with a harmonic mean of 12.8.", "The remaining notes are on the crystal's structure and ground state.", "The magnetic order is undecided, since the lowest states are too close to rank with confidence.", "In its magnetic order, a distortion strains the crystal by up to 0.4% and shifts atoms by up to 0.03 Å, which is averaged out in the structure that is given."]}, "run_times": {"this_property": ["r²SCAN single point with band energies, 44 runs (16 atoms, 432 k-points, spin-polarised): from 40 s (bands at 149 k-points) to 4.7 min (bands at 265 k-points) on 16 vCPUs, summing to 66 min.", "BoltzTraP2, band interpolation and Boltzmann transport, 4 runs (16 atoms): from 7 s (24 bands, 113 irreducible k-points) to 27 s (24 bands, 2,082 irreducible k-points) on 4 vCPUs (Intel Xeon), summing to 57 s.", "BoltzTraP2, band interpolation and Boltzmann transport (16 atoms, 24 bands, 5,819 irreducible k-points): 77 s on 32 vCPUs (AMD EPYC).", "Together these used 18 vCPU-hours."]}}